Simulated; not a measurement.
{"formula": "Sr3Ce3NpN8", "space_group": "R-3m", "property": "orbital make-up of the electronic states", "method": {"name": "r²SCAN, with Löwdin's projections of the states", "program": "our DFT code", "known_error": "In our tests on 61 crystals, our DFT code and VASP agreed within 0.05 eV on a centre and 1 point on a share nine times in ten, but another choice of orbitals often changes a share by 10 to 60% of itself, and typically moves a centre by 0.1 eV, or by 0.3 for an early metal's d and 0.7 for a metal's p."}, "notes": ["Our DFT code projects the states on free atoms' orbitals, made orthogonal by Löwdin's method, and our own script averages over energy, so counts and shares are approximate.", "A shell's centre is the mean energy of the middle 80% of its filled states, over all its element's atoms, and its marks are the means around their 10% and 90% points. Its count includes its share of the bonds, so a formally empty shell has one too.", "What a shell has below the lowest energy that is counted, as in the 2s bands of N, O and F, is left out, so its count can be short.", "Energies are from the valence-band top, and states are counted down to −12 eV. A shell may have gaps between its marks, so its centre is a mean and needn't be a level. Weight in a distant band can pull a mark far out, and the centre too.", "In reality the 5f states of Np are much changed by spin–orbit coupling and by correlation, which are left out, so their figures are only a rough guide.", "The shares of the highest filled and the lowest empty state are means over any states that are degenerate with them. Those within 0.3 eV can differ, since a flatter band nearby can outweigh that state.", "The rest of the states lies in shells that aren't named, such as most elements' outer s, or in no orbital, as between the atoms. Most metals' empty p shells aren't projected on, so their neighbours' counts and shares take in part of that weight.", "The empty d shell of Sr is projected on for the shares, and not for the counts.", "The d shells of Sr, Ce and Np are wide enough to take in part of the neighbours' states, so their weight in the filled states can be too high.", "These states are calculated without spin–orbit coupling, which would split Ce 4f.", "The remaining notes are on the crystal's structure and ground state.", "A partly filled 5f shell has several states in r²SCAN, and a calculation can end in one that is up to 0.1 eV per atom above the lowest, with another gap and another ranking of the magnetic orders.", "The ground state's moments on neptunium are the spins alone, without the orbital moments that spin–orbit coupling brings. The real moments on neptunium, and their order, may be quite different, or they may vanish.", "r²SCAN puts the filled 5f levels of neptunium too high and the empty ones too low, so the real gap may be much wider than r²SCAN's.", "With spin–orbit coupling a gap in r²SCAN is usually too narrow, so it needn't be nearer the real one than the gap without.", "r²SCAN can choose the wrong magnetic order, or give one to a crystal that really has none."], "structure": {"cell": {"a": 7.157, "c": 17.935}, "sites": [["Sr", "9d", 0.5, 0, 0.5], ["Ce", "9e", 0.5, 0, 0], ["Np", "3a", 0, 0, 0], ["N", "6c", 0, 0, 0.2642], ["N", "18h", 0.151, 0.849, 0.0615]], "relaxed_in": "r²SCAN", "starting_structure": "a calculated one from the Alexandria database"}, "values": {"filled_shells": {"Ce 5d": {"electrons_per_atom": 1.7, "centre_eV": -2.33, "lower_mark_eV": -5.9, "upper_mark_eV": -1.1}, "Ce 4f": {"electrons_per_atom": 0.9, "centre_eV": -1.26, "lower_mark_eV": -2.4, "upper_mark_eV": -0.6}, "Np 6d": {"electrons_per_atom": 1.9, "centre_eV": -2.71, "lower_mark_eV": -3.5, "upper_mark_eV": -1.6}, "Np 5f": {"electrons_per_atom": 3.8, "centre_eV": -1.09, "lower_mark_eV": -2.6, "upper_mark_eV": 0.0}, "N 2p": {"electrons_per_atom": 4.0, "centre_eV": -1.84, "lower_mark_eV": -3.0, "upper_mark_eV": -0.8}}, "shares_within_0.3_eV_of_the_valence_band_top_percent": {"Np 5f": 90, "N 2p": 4, "Ce 4f": 2, "Sr 4d": 2, "Ce 5d": 1, "the rest": 1}, "shares_within_0.3_eV_of_the_conduction_band_bottom_percent": {"Ce 4f": 94, "Sr 4d": 2, "Np 5f": 1, "Ce 5d": 1, "N 2p": 1, "the rest": 1}, "shares_of_the_highest_filled_state_percent": {"Np 5f": 86, "N 2p": 8, "Ce 4f": 3, "Sr 4d": 2, "Ce 5d": 1, "the rest": 1}, "shares_of_the_lowest_empty_state_percent": {"Ce 4f": 92, "Np 5f": 4, "Sr 4d": 4, "the rest": 1}}, "ground_state": {"method": "r²SCAN", "program": "our DFT code", "energy_above_hull_meV_per_atom": 7, "magnetic_order": "antiferromagnetic"}, "notes_on_the_results": {"notes": ["The remaining notes are on the crystal's structure and ground state.", "The spins lie 7.2 Å or more apart and hardly couple, so they would be paramagnetic at all but the lowest temperatures."]}, "run_times": {"this_property": ["Our DFT code, r²SCAN single point with density of states, 2 runs (30 atoms, 48 k-points, 384-point k-mesh for the density of states, spin-polarised): 7.5 to 8.5 min each on 16 vCPUs (Intel Xeon).", "Of these, the runs added for the analysis of the shells (methods run: r²SCAN) used 2.0 vCPU-hours.", "Of these, the runs added for the analysis of the band edges (methods run: r²SCAN) used 2.3 vCPU-hours.", "A calculation may also rest on runs that weren't added for it."]}}